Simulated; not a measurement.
{"formula": "Be2SeS", "space_group": "P-4m2", "property": "lattice thermal conductivity", "of": {"temperature_K": 600}, "method": {"name": "the phonons' Boltzmann equation with three-phonon, four-phonon and isotope scattering, and wave-like tunnelling between branches, on forces from r²SCAN", "program": "The DFT code, phono3py 4.13 and FourPhonon 1.3, with our own scripts for the force constants", "known_error": "In our test of r²SCAN near 300 K on 44 crystals that are bonded in three dimensions, it lay typically 13% above single crystals' measured values and 50% above polycrystals', and one in ten was off by a factor of 2."}, "notes": ["Se and S are ordered here on sites with like surroundings, over which a real sample may mix them at random. The conductivity is the ordered model's. Scattering by disorder is left out, so the disordered alloy's may be several times lower, above all where it mixes unlike masses.", "The conductivity is a mean over directions, for the perfect lattice as it is at 0 K, whether or not that survives to this temperature.", "The force constants were fitted to the forces in 128 randomly displaced supercells, with Born charges found by perturbation theory with r²SCAN.", "The strongest bonds set the cubic forces' share, which says little of a loosely held atom.", "The carriers' medians are weighted by the heat that each mode carries, and that of the free path needn't be the product of the other two. These medians follow whichever modes still carry the heat, so more scattering can raise them.", "Branches are counted from the lowest at each wavevector.", "The phonons' mesh has 3,757 wavevectors, and a listed mode's share of the heat is that of all its equivalent wavevectors together. The modes nearest Γ also stand for the longer waves that the mesh misses, so their shares, and those of the lowest frequencies, depend on the mesh.", "The grains' walls are taken to scatter every phonon. The values by axis within one grain have the bulk crystal's tunnelling.", "Wavevectors q are in the reciprocal axes of the conventional cell.", "The remaining notes are on the crystal's structure and ground state.", "The gap in r²SCAN is typically 20 to 30% too narrow, by our tests."], "caution": "The crystal's structure or ground state is in some doubt; see the notes after the results.", "structure": {"cell": {"a": 3.547, "c": 5.013}, "sites": [["Be", "2g", 0, 0.5, 0.2634], ["Se", "1a", 0, 0, 0], ["S", "1c", 0.5, 0.5, 0.5]], "relaxed_in": "r²SCAN", "starting_structure": "a calculated one, made by putting other elements into a structure from the Materials Project or the Crystallography Open Database and relaxing it with the learned potential PET-OMat"}, "values": {"conductivity_W_per_m_K": 35, "conductivity_by_axis_W_per_m_K": {"a": 39, "b": 39, "c": 27}, "isotopically_pure_conductivity_W_per_m_K": 40, "conductivity_in_100_nm_grains_W_per_m_K": 17, "conductivity_by_axis_within_one_100_nm_grain_W_per_m_K": {"a": 20, "b": 20, "c": 12}, "frequency_below_which_heat_is_carried_in_100_nm_grains_cm-1": {"50%": 135, "90%": 244}, "percent_of_heat_by_the_lowest_three_branches_in_100_nm_grains": 73, "lattice_thermal_diffusivity_mm2_per_s": 14, "isochoric_heat_capacity_MJ_per_m3_K": 2.44, "heat_carriers": {"median_free_path_nm": 74, "median_speed_km_per_s": 3.6, "median_lifetime_ps": 18, "percent_of_heat_capacity_that_carries_half_the_heat": 1.8}, "frequency_below_which_heat_is_carried_cm-1": {"50%": 93, "90%": 208}, "percent_of_heat_by_frequency_cm-1": {"0 to 25": 3, "25 to 50": 20, "50 to 75": 18, "75 to 100": 11, "100 to 125": 13, "125 to 150": 13, "150 to 175": 7, "175 to 200": 4, "200 to 225": 4, "225 to 250": 3, "over 250": 4}, "percent_of_heat_by_branch": {"1": 34, "2": 25, "3": 25, "4": 9, "5": 3, "6": 1, "7 to 12": 1}, "modes_that_carry_the_most_heat": [{"branch": 3, "at": "q = (1/17, 0, 0)", "equivalent_wavevectors": 4, "frequency_cm-1": 40, "speed_km_per_s": 7.1, "lifetime_ps": 190, "percent_of_heat": 3.7}, {"branch": 3, "at": "q = (0, 0, 1/13)", "equivalent_wavevectors": 2, "frequency_cm-1": 34, "speed_km_per_s": 6.5, "lifetime_ps": 410, "percent_of_heat": 3.0}, {"branch": 1, "at": "q = (1/17, 0, 0)", "equivalent_wavevectors": 4, "frequency_cm-1": 20, "speed_km_per_s": 3.6, "lifetime_ps": 540, "percent_of_heat": 2.7}, {"branch": 3, "at": "q = (1/17, 1/17, 0)", "equivalent_wavevectors": 4, "frequency_cm-1": 51, "speed_km_per_s": 6.4, "lifetime_ps": 180, "percent_of_heat": 2.5}, {"branch": 1, "at": "q = (1/17, 1/17, 1/13)", "equivalent_wavevectors": 8, "frequency_cm-1": 36, "speed_km_per_s": 4.0, "lifetime_ps": 220, "percent_of_heat": 2.1}, {"branch": 1, "at": "q = (1/17, 0, 1/13)", "equivalent_wavevectors": 8, "frequency_cm-1": 30, "speed_km_per_s": 3.9, "lifetime_ps": 200, "percent_of_heat": 2.0}, {"branch": 3, "at": "q = (1/17, 0, 1/13)", "equivalent_wavevectors": 8, "frequency_cm-1": 56, "speed_km_per_s": 7.3, "lifetime_ps": 49, "percent_of_heat": 1.7}, {"branch": 1, "at": "q = (2/17, 1/17, 1/13)", "equivalent_wavevectors": 16, "frequency_cm-1": 55, "speed_km_per_s": 4.2, "lifetime_ps": 89, "percent_of_heat": 1.6}], "heat_capacity_weighted_anharmonic_linewidth_percent_of_frequency": 0.86, "cubic_forces_at_classical_thermal_displacements_percent_of_harmonic": 22, "four_phonon_percent_of_heat_carrying_phonons_scattering": 11, "tunnelling_percent_of_conductivity": 0}, "ground_state": {"method": "r²SCAN", "program": "dft", "energy_above_hull_meV_per_atom": 16, "magnetic_order": "none"}, "notes_on_the_results": {"notes": ["The conductivity would be 15% higher without four-phonon scattering, and 3% lower in the relaxation-time approximation.", "Our own correction for the longest sound waves, which phono3py's mesh samples poorly, gives 9% of the conductivity.", "By the fitted force constants, the lowest optical mode at Γ is 194 cm⁻¹, moving the atoms mostly perpendicular to c, with 53% of its kinetic energy on S, 31% on Se and 16% on Be; and the lowest mode of the waves that double the cell, at R, is 108 cm⁻¹, moving the atoms mostly perpendicular to c, with 92% of its kinetic energy on Se.", "A separate calculation of its harmonic spectrum, by frozen waves, found no imaginary mode at its own wavevectors.", "The remaining notes are on the crystal's structure and ground state.", "Another structure of this formula, one from Alexandria in space group I-42d, lies 6 meV per atom below the crystal."]}, "run_times": {"this_property": ["Drawing of randomly displaced supercells: 1 s on 4 vCPUs (AMD EPYC).", "r²SCAN single point, 128 runs: from 6 s (16 atoms, 18 k-points) to 19 s (32 atoms, 16 k-points) on 4 vCPUs (AMD EPYC), summing to 26 min.", "r²SCAN single point, 4 runs (32 atoms): from 9 s (3×3×3 k-mesh) to 13 s (36 k-points) on 16 vCPUs (AMD EPYC), summing to 47 s.", "r²SCAN DFPT permittivity and Born charges with their ground state (4 atoms, 150 k-points, further k-points of its own for the field's response): 16 s on 4 vCPUs (AMD EPYC).", "phono3py and FourPhonon, phonon Boltzmann transport with three-phonon scattering and randomly sampled four-phonon processes, after a fit of force constants to given forces (4 atoms, 3,757 three-phonon q-points): 2.2 min on 16 vCPUs (Intel Xeon).", "Together these used 2.5 vCPU-hours."]}}